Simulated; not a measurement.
{"formula": "LaPdSbH", "space_group": "P3m1", "property": "electric field gradients and quadrupole couplings", "method": {"name": "r²SCAN", "program": "our DFT code", "known_error": "In our tests on 74 crystals, 83 quadrupole couplings of various elements lay typically 10% from the measured ones, and within 25% four times in five, though small ones can be far off."}, "notes": ["The gradients are for atoms at rest. Vzz is the tensor's principal value of largest size. A coupling is the size of eQVzz/h, for the isotope's tabulated quadrupole moment Q (Stone, IAEA, INDC(NDS)-0833, 2021).", "Spin–orbit coupling is left out, which can move the gradients at and beside Sb. In our tests it moved some heavy elements' by next to nothing, and Bi's in Bi₂Se₃ by over half.", "The gradient at Pd is what is left of large parts that cancel. In our repeats of gradients over 0.3 × 10²¹ V/m² that passed our other checks, our DFT code's and VASP's sizes differed by over a quarter at 3 of 36 sites of Pd and 12 of 55 of Pt.", "Our tests had no ²H."], "caution": "Some of these results are doubtful; see the notes after them.", "values": {"sites": {"La": {"Vzz_1e21_V_per_m2": 1.87, "asymmetry": 0.0, "isotope": "139La", "quadrupole_coupling_size_MHz": 9.31, "highest_NQR_line_MHz": 1.99}, "Pd": {"Vzz_1e21_V_per_m2": 2.91, "asymmetry": 0.0, "isotope": "105Pd", "quadrupole_coupling_size_MHz": 46.4, "highest_NQR_line_MHz": 13.9}, "Sb": {"Vzz_1e21_V_per_m2": -7.86, "asymmetry": 0.0, "Vzz_axis": "along c", "isotope": "121Sb", "quadrupole_coupling_size_MHz": 103, "highest_NQR_line_MHz": 31.0}, "H": {"Vzz_1e21_V_per_m2": 0.3, "asymmetry": 0.0, "isotope": "2H", "quadrupole_coupling_size_MHz": 0.021, "highest_NQR_line_MHz": 0.016}}}, "structure": {"cell": {"a": 4.591, "c": 4.275}, "sites": [["La", "1a", 0, 0, 0], ["Pd", "1b", "1/3", "2/3", 0.4457], ["Sb", "1c", "2/3", "1/3", 0.5209], ["H", "1b", "1/3", "2/3", 0.0391]], "relaxed_in": "r²SCAN", "starting_structure": "a calculated one from the Alexandria database"}, "ground_state": {"method": "r²SCAN", "program": "our DFT code", "energy_above_hull_meV_per_atom": 0, "magnetic_order": "none"}, "notes_on_the_results": {"notes": ["By Löwdin's projections, Sb's p orbital along the axis of Vzz holds 1.28 electrons, and the two across it 1.23 each on average. These counts move charge from anions to cations, so they compare only between sites with like neighbours, and to about 0.03 electron. In our tests an imbalance of under 0.2 electron followed the gradient poorly.", "At La, Pd and H, a coarser mesh of k-points may change the gradient by up to a quarter, or by 0.04 × 10²¹ V/m² where it is small."]}, "run_times": {"this_property": ["Our DFT code, r²SCAN single point with electric field gradients, 2 runs (4 atoms): 20 s (6,156 k-points) and 40 s (15,288 k-points) on 16 vCPUs (Intel Xeon).", "Our DFT code, r²SCAN single point (4 atoms, 3,600 k-points): 62 s on 4 vCPUs (Intel Xeon).", "Together these used 20 vCPU-minutes."]}}